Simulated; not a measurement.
{"formula": "CuSbAsTe", "space_group": "R-3m", "property": "relaxed structure and formation energy", "method": {"name": "r²SCAN+rVV10", "program": "dft", "known_error": "On layered crystals in our tests, it missed measured formation enthalpies by 0.08 eV per atom and volumes by 1.9% on average. Its competing phases and elements may have used any of our builds. Put on one zero, their energies agreed within 0.13 meV per atom in nine of ten, but about one magnetic run in fifty ended in another state."}, "notes": ["A learned potential took the relaxation's first steps, and DFT finished it. No distortion of lower symmetry was looked for, except any that an order of spins or orbitals brings, so the crystal may be unstable against one.", "The values with spin–orbit coupling rest on a further run, with no atom moved. All the others leave it out.", "The hull is built from a list of measured and predicted phases of these elements, in the same method. Most of those were relaxed by a learned potential and then loosely by DFT, which in a few left the potential's cell as it was.", "In our tests the cohesive energies of 22 transition metals missed by 0.4 eV per atom on average, and a compound carries its elements' errors in proportion.", "The states at the Fermi level are averaged over about 0.1 eV.", "Our list of phases has no other structure of this formula, so none was compared."], "values": {"formation_energy_eV_per_atom": -0.027, "energy_above_hull_meV_per_atom": 29, "cohesive_energy_eV_per_atom": 3.15, "band_gap_eV": 0.0, "states_at_fermi_level_per_eV_per_atom": 0.36, "unenhanced_sommerfeld_coefficient_mJ_per_K2_per_mol_of_atoms": 0.85, "density_g_per_cm3": 6.22, "volume_Å3_per_atom": 25.9, "magnetic_order": "none", "formation_energy_with_spin_orbit_eV_per_atom": -0.025, "band_gap_with_spin_orbit_eV": 0.0, "states_at_fermi_level_with_spin_orbit_per_eV_per_atom": 0.35, "dimensions_of_bonding": 2, "is_polar": false, "nearest_neighbours_Å": {"Cu–Te": 2.56, "Sb–As": 2.69}, "neighbours": {"Cu": "4 Te (3 at 2.56 and 1 at 2.58 Å) and 3 Cu at 2.65 Å [CuTe₄ tetrahedron, angles 100 to 118°]", "Sb": "3 As at 2.69 Å [SbAs₃ trigonal pyramid]", "As": "3 Sb at 2.69 Å", "Te": "4 Cu (3 at 2.56 and 1 at 2.58 Å)"}, "shortest_distances_of_other_pairs_Å": {"Sb–Sb": 3.92}, "lowest_mixture_of_other_formulas": [{"formula": "Sb2Te3", "space_group": "R-3m", "share_of_atoms": 0.417, "formation_energy_eV_per_atom": -0.128, "structure_is_from": "the Materials Project"}, {"formula": "Cu", "share_of_atoms": 0.25}, {"formula": "SbAs", "space_group": "R3m", "share_of_atoms": 0.167, "formation_energy_eV_per_atom": -0.011, "structure_is_from": "the Materials Project"}, {"formula": "As", "share_of_atoms": 0.167}], "energy_above_that_mixture_meV_per_atom": 29}, "structure": {"cell": {"a": 3.923, "c": 46.64}, "sites": [["Cu", "6c", 0, 0, 0.1815], ["Sb", "6c", 0, 0, 0.3959], ["As", "6c", 0, 0, 0.3019], ["Te", "6c", 0, 0, 0.1262]], "relaxed_in": "r²SCAN+rVV10", "before_relaxation": {"source": "a calculated one from the Alexandria database", "space_group": "R-3m", "cell": {"a": 3.983, "c": 46.662}, "sites": [["Cu", "6c", 0, 0, 0.1819], ["Sb", "6c", 0, 0, 0.3967], ["As", "6c", 0, 0, 0.3014], ["Te", "6c", 0, 0, 0.1257]]}}, "notes_on_the_results": {"notes": ["Through its 4 Te, Cu shares edges with 3 Cu, and corners with 6 Cu (Cu–Te–Cu 100°). Through its 3 As, Sb shares corners with 6 Sb (Sb–As–Sb 94°).", "The strongest bonds, judged by their lengths, form layers, and the shortest contact between those is As–As at 3.71 Å.", "The formation energy is relative to fcc Cu, rhombohedral Sb, grey As and trigonal Te.", "No lower state came from starting with parallel or opposed spins."]}, "run_times": {"relaxation_and_ground_state": ["The learned potential PET-MAD, first guess at the structure, which DFT may not use (8 atoms): 13 s on 4 vCPUs (Intel Xeon).", "r²SCAN+rVV10 single point, 6 runs (8 atoms): from 10 s (196 k-points, light settings) to 19 s (196 k-points, spin-polarised, light settings) on 4 vCPUs, summing to 83 s.", "r²SCAN+rVV10 single point, 3 runs (16 atoms, spin-polarised, light settings): from 11 s to 12 s (both of those: 100 k-points) on 16 vCPUs (AMD EPYC), summing to 34 s.", "r²SCAN+rVV10 relaxation, 2 runs (8 atoms): 13 s (200 k-points, 9 steps) and 21 s (578 k-points, 7 steps) on 16 vCPUs (AMD EPYC).", "r²SCAN+rVV10 single point with band energies (8 atoms, 200 k-points, bands at 148 k-points): 8 s on 16 vCPUs (AMD EPYC).", "r²SCAN+rVV10 single point with density of states (8 atoms, 121 k-points, 968-point k-mesh for the density of states): 8 s on 16 vCPUs (AMD EPYC).", "r²SCAN+rVV10+SOC single point with density of states (8 atoms, 121 k-points, 968-point k-mesh for the density of states): 24 s on 16 vCPUs (AMD EPYC).", "Together these used 35 vCPU-minutes."]}}